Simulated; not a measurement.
{"formula": "Ti2PdCu2Zn2", "space_group": "R-3m", "property": "plasma frequency and Fermi velocity", "method": {"name": "r²SCAN", "program": "The DFT code and BoltzTraP2 26.3.1", "known_error": "In our tests on 28 metals, its plasma frequencies missed the measured ones by 13% in the median and were mostly too high, most of all in the magnets Fe and FeSn, at 1.7 and 2.6 times the measured."}, "notes": ["BoltzTraP2 interpolated the bands from 786 irreducible k-points. The sums over the Fermi surface are at 300 K, without spin–orbit coupling, averaged over magnetic domains. The plasma frequency is Drude's, unscreened. All electrons are taken to have one mean free path λ, which isn't calculated. Correlations that make electrons heavier are left out.", "These are the figures of the magnetic order that is given, and can change much with that order.", "The remaining notes are on the crystal's structure and ground state.", "r²SCAN can give a metal moments that are too large, or that the real one lacks, and can choose the wrong order."], "caution": "The crystal's structure or ground state is in some doubt; see the notes after the results.", "structure": {"cell": {"a": 4.266, "c": 18.49}, "sites": [["Ti", "6c", 0, 0, 0.4327], ["Pd", "3a", 0, 0, 0], ["Cu", "6c", 0, 0, 0.1523], ["Zn", "6c", 0, 0, 0.2879]], "relaxed_in": "r²SCAN", "starting_structure": "a calculated one from the Alexandria database"}, "values": {"plasma_frequency_eV": 3.15, "rms_fermi_velocity_1e5_m_per_s": 4.19, "resistivity_times_mean_free_path_1e-16_ohm_m2": 21.8, "lowest_plasma_frequency_eV": 3.14, "highest_plasma_frequency_eV": 3.17, "resistivity_times_mean_free_path_along_best_axis_1e-16_ohm_m2": 21.1, "resistivity_times_mean_free_path_along_worst_axis_1e-16_ohm_m2": 23.4}, "ground_state": {"method": "r²SCAN", "program": "dft", "energy_above_hull_meV_per_atom": 82, "magnetic_order": "antiferromagnetic"}, "notes_on_the_results": {"notes": ["The plasma frequency is 3.14 eV in the ab plane and 3.17 along c, with a root mean square of 3.15. On their own k-mesh, these sums have 0.30 states per eV and atom at the Fermi level.", "The resistivity times λ is 21.1 × 10⁻¹⁶ Ω m² in the ab plane and 23.4 along c, with a harmonic mean of 21.8.", "The remaining notes are on the crystal's structure and ground state.", "In its magnetic order, a distortion strains the crystal by up to 0.4%, which is averaged out in the structure that is given."]}, "run_times": {"this_property": ["r²SCAN single point with band energies, 6 runs (14 atoms, 648 k-points, spin-polarised): from 26 s (bands at 110 k-points) to 2.0 min (bands at 393 k-points) on 16 vCPUs, summing to 6.8 min.", "BoltzTraP2, band interpolation and Boltzmann transport, 3 runs (14 atoms, 14 bands): from 5 s (110 irreducible k-points) to 7 s (786 irreducible k-points) on 4 vCPUs (AMD EPYC), summing to 17 s.", "Together these used 1.8 vCPU-hours."]}}